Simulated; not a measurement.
{"formula": "La6Co13Pb", "space_group": "I4/mcm", "property": "electric field gradients and quadrupole couplings", "method": {"name": "r²SCAN", "program": "dft", "known_error": "In our tests on 74 crystals, none a known magnet or with a U, 83 quadrupole couplings lay typically 10% from the measured ones, but small ones can be far off, and in four salts with nearly degenerate d orbitals Fe's Mössbauer splittings were mostly 1.6 to 3 times too large."}, "notes": ["The gradients are for atoms at rest. Vzz is the tensor's principal value of largest size. A coupling is the size of eQVzz/h, for the isotope's tabulated quadrupole moment Q (Stone, IAEA, INDC(NDS)-0833, 2021). A site's number counts its element's sites in the structure's order.", "Spin–orbit coupling is left out, which can move the gradients at and beside Pb. In our tests it moved some heavy elements' by next to nothing, and Bi's in Bi₂Se₃ by over half.", "We haven't compared a gradient at Pb with measurement, so the known error doesn't cover it.", "The gradients are those of the magnetic state, whose order, uneven filling of the orbitals or slight distortion can give a site a gradient or an asymmetry that the structure's symmetry forbids. Where it makes a site's atoms differ, the largest is given. An NQR line leaves out the hyperfine field of that order, which would split it.", "The remaining notes are on the crystal's structure and ground state.", "r²SCAN puts the magnetic metals Cr, Fe and Co too low in energy beside many of their compounds, so one that has been made can seem unstable, most of all where that element is among its competing phases.", "r²SCAN can give a metal moments that are too large, or that the real one lacks, and can choose the wrong order."], "caution": "Some of these results are doubtful; see the notes after them.", "values": {"sites": {"La1": {"Vzz_1e21_V_per_m2": 2.38, "asymmetry": 0.0, "isotope": "139La", "quadrupole_coupling_size_MHz": 11.9, "highest_NQR_line_MHz": 2.54}, "La2": {"Vzz_1e21_V_per_m2": 5.73, "asymmetry": 0.78, "isotope": "139La", "quadrupole_coupling_size_MHz": 28.5, "highest_NQR_line_MHz": 5.72}, "Co1": {"Vzz_1e21_V_per_m2": 1.92, "asymmetry": 0.92, "Vzz_axis": "at right angles to c", "isotope": "59Co", "quadrupole_coupling_size_MHz": 19.5, "highest_NQR_line_MHz": 3.8}, "Co2": {"Vzz_1e21_V_per_m2": -1.91, "asymmetry": 0.31, "Vzz_axis": "at right angles to c (towards a neighbouring Co)", "isotope": "59Co", "quadrupole_coupling_size_MHz": 19.4, "highest_NQR_line_MHz": 4.11}, "Co3": {"Vzz_1e21_V_per_m2": -2.07, "asymmetry": 0.01, "Vzz_axis": "towards a neighbouring Co", "isotope": "59Co", "quadrupole_coupling_size_MHz": 21.0, "highest_NQR_line_MHz": 4.5}, "Co4": {"Vzz_1e21_V_per_m2": 3.47, "asymmetry": 0.66, "Vzz_axis": "along c (towards a neighbouring Co)", "isotope": "59Co", "quadrupole_coupling_size_MHz": 35.2, "highest_NQR_line_MHz": 7.19}, "Pb": {"Vzz_1e21_V_per_m2": -2.34, "asymmetry": 0.0}}}, "structure": {"cell": {"a": 7.949, "c": 24.244}, "sites": [["La", "8f", 0, 0, 0.1023], ["La", "16l", 0.1562, 0.6562, 0.1821], ["Co", "4d", 0, 0.5, 0], ["Co", "16k", 0.064, 0.2096, 0], ["Co", "16l", 0.1124, 0.6124, 0.4146], ["Co", "16l", 0.1791, 0.6791, 0.0543], ["Pb", "4a", 0, 0, 0.25]], "relaxed_in": "r²SCAN", "starting_structure": "a calculated one from the Materials Project"}, "ground_state": {"method": "r²SCAN", "program": "dft", "energy_above_hull_meV_per_atom": 14, "magnetic_order": "ferromagnetic"}, "notes_on_the_results": {"notes": ["By Löwdin's projections, Co1's d orbitals hold 7.88 electrons, and dxy + dx²−y² − (dxz + dyz)/2 − dz² is +0.06, with z along the axis of Vzz; Co3's d orbitals hold 7.72 electrons, and dxy + dx²−y² − (dxz + dyz)/2 − dz² is −0.06, with z along the axis of Vzz; Co4's d orbitals hold 7.74 electrons, and dxy + dx²−y² − (dxz + dyz)/2 − dz² is +0.08, with z along the axis of Vzz. These counts move charge from anions to cations, so they compare only between sites with like neighbours, and to about 0.03 electron. A positive imbalance makes Vzz more positive, but uneven p orbitals, which aren't counted, often outweigh it.", "At La1, La2 and Pb, a coarser mesh of k-points may change the gradient by up to a quarter, or by 0.04 × 10²¹ V/m² where it is small.", "Where the asymmetry is near 1, Vzz's sign and axis say little."]}, "run_times": {"this_property": ["r²SCAN single point with electric field gradients, 2 runs (40 atoms, spin-polarised): 1.7 min (72 k-points) and 1.9 min (147 k-points) on 16 vCPUs (AMD EPYC).", "r²SCAN single point (40 atoms, 128 k-points, spin-polarised): 2.8 min on 16 vCPUs (AMD EPYC).", "Together these used 1.7 vCPU-hours."]}}